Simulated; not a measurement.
{"formula": "Lu(OH)2Cl", "space_group": "Pnma", "property": "band gap", "method": {"name": "HSE06, without phonons or spin–orbit coupling, but for the values that name the coupling", "program": "dft"}, "structure": {"cell": {"a": 12.556, "b": 3.493, "c": 6.138}, "sites": [["Lu", "4c", 0.0537, 0.25, 0.2498], ["O", "4c", 0.0468, 0.25, 0.6306], ["O", "4c", 0.4197, 0.25, 0.5002], ["H", "4c", 0.1181, 0.25, 0.6919], ["H", "4c", 0.3465, 0.25, 0.4508], ["Cl", "4c", 0.2875, 0.25, 0.8877]], "relaxed_in": "r²SCAN+rVV10", "starting_structure": "a measured one from the Crystallography Open Database"}, "values": {"band_gap_eV": 6.42, "gap_type": "direct", "valence_top_at": "Γ", "conduction_bottom_at": "Γ", "least_direct_gap_eV": 6.42, "band_gap_with_spin_orbit_eV": 6.41}, "ground_state": {"method": "r²SCAN+rVV10", "program": "dft", "energy_above_hull_meV_per_atom": 0, "band_gap_eV": 5.36, "magnetic_order": "none"}, "notes_on_the_results": {"notes": ["The gap with spin–orbit coupling is HSE06's, less the 0.01 eV that the coupling takes from the gap in r²SCAN on this structure."], "on_the_method": {"known_error": "In our tests on 19 crystals other than halides to which it gave over 6 eV, HSE06 missed the measured gap, mostly an edge of absorption, by 0.65 eV on average, and was usually too narrow."}}, "run_times": {"this_property": ["HSE06 single point with band energies (24 atoms, 30 k-points, bands at 5 k-points): 31 s on 16 vCPUs (AMD EPYC).", "r²SCAN single point (24 atoms, 36 k-points): 11 s on 4 vCPUs (AMD EPYC).", "r²SCAN single point (24 atoms, 162 k-points): 10 s on 16 vCPUs (AMD EPYC).", "r²SCAN single point with band energies (24 atoms, 36 k-points, bands at 70 k-points): 12 s on 16 vCPUs (AMD EPYC).", "r²SCAN single point with band energies (24 atoms, 36 k-points, bands at 4 k-points): 13 s on 4 vCPUs (AMD EPYC).", "r²SCAN+SOC single point with band energies (24 atoms, 36 k-points, with a search for the band edges over many further k-points): 25 s on 16 vCPUs (AMD EPYC).", "Together these used 22 vCPU-minutes.", "Of these, the runs added for a study of the band edges with spin–orbit coupling (methods run: r²SCAN, r²SCAN+SOC) used 14 vCPU-minutes.", "A calculation may also rest on runs that weren't added for it."]}}